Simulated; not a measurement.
{"formula": "LaYC4", "space_group": "C2/m", "property": "optical response and colour of a metal", "method": {"name": "r²SCAN", "program": "dft", "known_error": "In our tests on 21 metals, its reflectance near 633 nm missed the measured one by 4 percentage points in the median, but by 19 to 28 in copper, TiN and AuAl₂, and in an earlier test by 38 in VN."}, "notes": ["The spectrum is that of independent particles, without local fields or spin–orbit coupling. The free electrons' damping isn't calculated, but taken as 0.1 eV. The transitions between bands are smeared by 0.1 eV, and their lifetimes, which would smooth peaks and dips, are left out.", "A reflectance is a flat surface's at normal incidence, and the colour is that of its mirror reflection in daylight. They and ε are means over polarisations. The film is free-standing and has that mean ε, and the sunlight is AM1.5G. The sphere is far smaller than the wavelength, and a value for a range is a mean over photon energy.", "r²SCAN misplaces the f levels of La, so the transitions from or to them are unreliable.", "The lowest plasmon is taken as the first energy at which ε₁ rises through zero with an ε₂ under 2, or under 5 if that zero is sharp. The strongest peak of energy loss can lie far higher."], "values": {"unscreened_plasma_energy_of_free_electrons_eV": 5.85, "least_unscreened_plasma_energy_over_polarisations_eV": 5.29, "polarisation_of_plasmon_and_onset": "in the direction in which the crystal conducts best", "lowest_plasmon_eV": 3.17, "interband_onset_eV": null, "width_of_clear_window_above_plasmon_eV": 0.0, "reflectance_percent": {"450 nm": 26, "550 nm": 77, "633 nm": 87, "650 nm": 88}, "permittivity_at_633_nm": {"ε1": -6.2, "ε2": 1.1}, "interband_ε2": {"0.5 eV": 21, "0.75 eV": 5.6, "1 eV": 2.5, "1.25 eV": 1.5, "1.5 eV": 1.0, "2 eV": 0.67, "3 eV": 1.4, "5 eV": 2.2}, "plasmonic_quality_−ε1/ε2_at_633_nm": 5.4, "colour_CIELAB": {"L*": 89, "a*": -5, "b*": 47, "C*": 47}, "sunlight_absorbed_by_an_opaque_piece_percent": 23, "daylight_through_a_10_nm_film_percent": 85, "width_of_hyperbolic_range_eV": 0.0, "absorption_of_a_small_sphere_in_water_um2_per_um3": {"400 to 700 nm": 65, "700 to 1350 nm": 3.3}, "mean_interband_ε2_from_800_to_2500_nm": 4.5}, "structure": {"cell": {"a": 7.534, "b": 3.793, "c": 7.35, "beta": 117.95}, "sites": [["La", "2a", 0, 0, 0], ["Y", "2d", 0, 0.5, 0.5], ["C", "4i", 0.1914, 0, 0.7788], ["C", "4i", 0.2962, 0, 0.6816]], "relaxed_in": "r²SCAN", "starting_structure": "a calculated one from the Alexandria database"}, "ground_state": {"method": "r²SCAN", "program": "dft", "energy_above_hull_meV_per_atom": 38, "magnetic_order": "none"}, "notes_on_the_results": {"notes": ["The free electrons' plasma energy is 5.85 eV (6.8 at 26° from a, 5.4 at 54° from c and 5.3 along b). The plasmon is given for light polarised in the direction in which the crystal conducts best. With the transitions between bands, the lowest plasmon lies at 3.17 eV, where that polarisation's ε₁ rises through zero and ε₂, with the free electrons' part, is 1.5.", "Up to 8 eV, the mean ε₂ of the transitions between bands has a local peak of 1.5 at 3.1 eV. For light polarised in the direction in which the crystal conducts best, the ε₂ of the transitions between bands is already over 1 at 0.3 eV, the lowest energy that is looked at, so no onset is given. But it falls under 1 higher up. Counting only energies below 5 eV, it stays there longest from 1.36 eV, and that stretch ends at 2.84 eV. It is over 1 at the plasmon, so no clear window, in which it would stay under 1, opens there.", "At 633 nm, depending on the polarisation, the reflectance runs from 83 to 92%, a contrast of 10 points by the unrounded values.", "Between 0.5 and 5 eV, a small sphere of it in water absorbs with its most prominent peak at 2.11 eV, where its cross-section for each volume is 160 μm² per μm³ and ε is −3.5 + 0.85i for the polarisation that absorbs most. The sphere's plasmon needs ε₁ near −3.5 and a small ε₂.", "From 2.65 eV to 3.16 eV, ε₁ is negative for one polarisation and positive for another. But to count as hyperbolic it has to be larger in size than ε₂ in both, and no such range is 0.05 eV wide. Within that stretch it comes nearest at 2.85 eV, where ε is −0.69 + 1.1i at 19° from c and 0.81 + 1.3i at 47° from a."]}, "run_times": {"this_property": ["r²SCAN single point with independent-particle optics (6 atoms, 720 k-points, 360-point k-mesh for the optics, 66 bands, k·p interpolation between the k-points): 60 s on 4 vCPUs (AMD EPYC)."]}}